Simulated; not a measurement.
{"formula": "C7H7NO6Sr", "space_group": "P-1", "property": "refractive index and optical absorption", "method": {"name": "r²SCAN+rVV10 by independent particles, moved to HSE06's gap, without excitons, local fields, phonons or spin–orbit coupling", "program": "dft", "known_error": "In our tests on 54 crystals with direct gaps over 1.2 eV, it missed the refractive index measured below the gap by 3% on average, while Abbe numbers were about a quarter too high, and absorption near the edge was often only half the measured."}, "notes": ["Local fields would lower the index and the absorption most for light polarised perpendicular to its layers. In our tests on four layered semiconductors, that index less the one within the layers was 0.2 to 0.6 too high, so a large birefringence may be half the real one, and a small one many times too small or of the wrong sign.", "Coordinates of k are in the reciprocal axes of the conventional cell.", "The remaining notes are on the crystal's structure and ground state.", "The gap in r²SCAN+rVV10 is typically 20 to 30% too narrow, by our tests."], "structure": {"cell": {"a": 7.656, "b": 7.966, "c": 8.036, "alpha": 88.43, "beta": 71.37, "gamma": 72.68}, "sites": [["Sr", "2i", 0.1929, 0.151, 0.369], ["C", "2i", 0.1304, 0.872, 0.1738], ["C", "2i", 0.1762, 0.6948, 0.0844], ["C", "2i", 0.1825, 0.6757, 0.9114], ["C", "2i", 0.2108, 0.4854, 0.6554], ["C", "2i", 0.211, 0.5436, 0.1752], ["C", "2i", 0.2239, 0.5077, 0.8353], ["C", "2i", 0.2608, 0.3639, 0.9358], ["O", "2i", 0.0275, 0.9023, 0.3335], ["O", "2i", 0.1325, 0.6229, 0.5915], ["O", "2i", 0.201, 0.9846, 0.0864], ["O", "2i", 0.2743, 0.3331, 0.5788], ["O", "2i", 0.3518, 0.8509, 0.4703], ["O", "2i", 0.4445, 0.9351, 0.7574], ["N", "2i", 0.2533, 0.3809, 0.1033], ["H", "2i", 0.1478, 0.7902, 0.8385], ["H", "2i", 0.2021, 0.5553, 0.3124], ["H", "2i", 0.2924, 0.2313, 0.8803], ["H", "2i", 0.2794, 0.7664, 0.5071], ["H", "2i", 0.3558, 0.9411, 0.8785], ["H", "2i", 0.3782, 0.9192, 0.6766], ["H", "2i", 0.4899, 0.7836, 0.4284]], "relaxed_in": "r²SCAN+rVV10", "starting_structure": "a measured one from the Crystallography Open Database"}, "values": {"refractive_index_at_long_wavelengths": 1.7, "electronic_permittivity": 2.88, "refractive_index_at_589_nm": 1.73, "refractive_index_at_589_nm_by_polarisation": {"at 14° from a": 1.53, "at 43° from b": 1.8, "at 42° from c": 1.84}, "birefringence_at_long_wavelengths": 0.273, "birefringence_at_589_nm": 0.303, "abbe_number": 30, "onset_of_direct_absorption_at_1_per_μm_eV": 4.83, "onset_above_band_gap_eV": 0.06, "onset_of_direct_absorption_at_10_per_μm_eV": 5.17, "direct_absorption_at_589_nm_per_μm": 0, "efficiency_of_an_ideal_solar_cell_0.5_μm_thick_by_direct_absorption_percent": 0.0}, "ground_state": {"method": "r²SCAN+rVV10", "program": "dft", "energy_above_hull_meV_per_atom": 145, "magnetic_order": "none"}, "notes_on_the_results": {"notes": ["Every transition is moved up by 1.09 eV, which makes the least direct gap 4.82 eV, as in HSE06. The band gap in HSE06 is 4.77 eV, and without phonons nothing is absorbed between the two.", "The transition across r²SCAN+rVV10's least direct gap, at the zone-boundary point k = (0, 0.5, −0.5), is weak: its Kane energy 2|p|²/m is 0.11 eV, as a mean over polarisations. The first transition at that point whose mean Kane energy is 1 eV or more lies 0.77 eV higher.", "Some polarisation reaches 1 per μm at 4.82 eV, and at 5.18 eV all of them do, a spread of 0.36 eV. The first polarisation lies at 49° from b and the last at 6° from a, 73° apart.", "Up to 12 eV, the mean ε₂, smoothed, has peaks of 3.3 at 5.6 eV, 4.3 at 6.2 eV, 1.4 at 8.2 eV and 1.2 at 9.2 eV.", "The onsets share the error of HSE06's gap. In our tests on crystals other than halides to which it gave 4 to 6 eV, HSE06 missed 14 measured band gaps by 0.4 eV on average, nearly always too narrow, and 28 edges of absorption by as much, either way."]}, "run_times": {"this_property": ["HSE06 single point with band energies (44 atoms, 12 k-points, bands at 9 k-points): 35 s on 16 vCPUs (AMD EPYC).", "r²SCAN+rVV10 single point with independent-particle optics, 2 runs (44 atoms, 36 k-points): 30 s (1 k-point for the optics, 77 empty bands) and 4.0 min (117 empty bands) on 16 vCPUs (AMD EPYC).", "Together these used 81 vCPU-minutes."]}}